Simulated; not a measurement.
{"material": "amorphous SiO₂/largely crystalline HfO₂ with an oxide layer of 75% Ti and 25% Sr", "family": "dipole layers between amorphous silica and largely crystalline hafnia", "design": {"dopant": "Ti", "codopant": "Sr", "share": 25}, "added_cations_1e14_per_cm2": {"Sr": 1.81, "Ti": 5.44}, "method": "Learned potentials made this structure. NEP89 quenched the two films, and PET-MAD relaxed them, and then, with every mass set to 25 u, melted the middle of the stack at 5000 K, held it at 3200 K for 4.5 ps, cooled it to 1400 K in 9 ps and then to 100 K, and relaxed it. r²SCAN at 500 eV (PAW, Γ point, dipole correction) then relaxed it for up to 12 steps, towards 0.12 eV/Å. Atoms tagged 0 stayed where the potentials put them, and those tagged 2 moved as one body. The undoped stacks' and crystalline oxides' values were calculated beforehand in the DFT code, with the same PAW files. A threshold shift is the vacuum step of a blank, which is the same stack with a layer of HfO₂, less this stack's.", "check_against_measurements": "This method missed its check: for six elements, differences between mean shifts were 0.32 V off, where 0.25 was allowed and predicting no change gives 0.44. That supports a large change's direction, and not its size. The other quantities are unchecked. Measured with Sr alone, in other stacks: the most negative of five caps of unknown dose (Kirsch et al., Applied Physics Letters, 2008), whose shifts were 0.25 to 0.6 V in size (Sivasubramani et al., VLSI Symposium 2007). Measured with Ti alone, in other stacks: about +0.25 V for 1 nm of its oxide (Maeng et al., Applied Physics Letters 96, 082905, 2010).", "limits": "There is no silicon channel, gate metal or fixed charge, and the layer was put at the interface by hand. The potentials have no explicit long-range electrostatics. PET-MAD's energies favour large dipoles more than r²SCAN's do, so it probably exaggerates differences between layers. The slab's free faces can set its gap. The melt's height is fixed by an assumed volume for each oxide, which the added thickness mostly repeats.", "note": "This is one small glass. Its step scatters from glass to glass by 0.6 to 1.2 V, depending on the layer, so only the mean of many is a prediction. A state's shares are as the DFT code divides it among the atoms, and another division would give other shares.", "zero_of_the_shifts": "The blank only adds HfO₂ to HfO₂, which should shift nothing, yet its vacuum step lies 0.26 ± 0.05 V from that of the stack with no layer, for an unknown cause. So the zero of these shifts is unsure by about that much, and those from the blank were mostly more negative than the measured ones.", "threshold_shift_of_all_cells_V": {"mean": -0.443, "standard_error": 0.079, "cells": 128, "mean_from_the_stack_with_no_layer": -0.178}, "r2SCAN": {"vacuum_step_hafnia_less_silica_eV": -1.451, "slab_gap_eV": 3.307, "highest_filled_state_shares": {"Si": 0.0, "O": 0.93, "Hf": 0.03, "Ti": 0.03, "Sr": 0.0}, "lowest_empty_state_shares": {"Si": 0.0, "O": 0.2, "Hf": 0.04, "Ti": 0.76, "Sr": 0.0}, "threshold_shift_V": 0.055, "largest_force_left_eV_per_angstrom": 0.285, "dopants": {"Sr": {"effective_coordination_number": 4.84, "oxygen_bond_angstrom": 2.523, "share_of_its_oxygens_on_Si": 0.4, "share_of_its_oxygens_on_Hf": 0.5}, "Ti": {"effective_coordination_number": 4.47, "oxygen_bond_angstrom": 1.873, "share_of_its_oxygens_on_Si": 0.04, "share_of_its_oxygens_on_Hf": 0.88}}, "Si_O_Si_bridges": 45, "oxygens_on_one_Si": 6, "O_O_bonds": 0}, "structure_from_the_learned_potentials": {"cell_angstrom": [10.5, 10.5, 29.0], "elements": "Si O O Si O O O O O O O O O O Si O O O O Si O Si O Si O O O Si O O Si O Si Si O O O O O Si O O Si Si Si Si Si O O O O O O Si Si O O O Si Si Si Si O O O O O O Si Si O O O O Hf O O Hf Hf O O Hf O O O O O Hf Hf O O Hf Hf O O Hf O O O O O Hf O O O Hf Hf Hf O O Hf O O O Hf O O O O O O O O Hf O Hf Hf Hf Hf O O O O O O O O Hf Hf Hf Hf O O O O O Ti O O Ti O O Ti Ti Sr Ti O O Ti O O O O Sr O O", "tags": "1001111100110100100000001010110110011001000101000001100100111100111110012212212222211111122211212111212122211212122211221122112121112212122211111111111111111111111111", "positions_angstrom": [[5.361, 5.269, 10.023], [6.033, 1.217, 6.403], [3.886, 8.082, 8.718], [3.129, 4.45, 11.864], [0.996, 1.527, 11.916], [10.385, 6.901, 11.736], [9.996, 0.7, 9.895], [6.694, 4.458, 10.507], [4.447, 2.524, 8.129], [1.002, 2.716, 5.366], [3.189, 2.923, 12.376], [7.698, 2.626, 12.004], [8.086, 0.843, 8.088], [1.576, 7.854, 9.92], [3.244, 1.565, 8.659], [6.092, 9.52, 7.935], [1.53, 4.833, 11.799], [9.304, 9.105, 8.137], [6.905, 5.936, 6.131], [1.547, 9.244, 5.969], [5.449, 5.414, 8.382], [9.769, 4.477, 8.598], [0.288, 3.91, 7.498], [2.596, 6.413, 6.092], [6.614, 0.28, 12.357], [10.462, 9.365, 5.69], [7.935, 9.747, 10.263], [6.982, 0.121, 7.105], [4.658, 8.229, 13.069], [3.928, 4.587, 10.433], [2.14, 1.703, 5.98], [0.782, 1.021, 17.812], [5.704, 7.211, 12.446], [4.805, 9.402, 8.906], [7.857, 9.764, 6.036], [8.888, 3.442, 9.534], [2.038, 7.954, 12.629], [8.753, 5.523, 7.908], [1.642, 5.239, 5.494], [2.611, 1.578, 11.728], [5.622, 3.816, 6.23], [9.032, 7.354, 6.074], [8.516, 5.862, 6.344], [7.764, 1.282, 12.942], [4.952, 2.414, 6.578], [10.358, 0.49, 11.48], [9.152, 8.893, 6.502], [4.192, 6.049, 6.073], [2.104, 0.169, 5.428], [2.278, 7.878, 5.387], [9.487, 4.816, 5.483], [2.798, 1.826, 10.139], [0.264, 9.446, 11.564], [5.515, 5.344, 6.746], [2.284, 7.912, 8.47], [5.353, 9.492, 10.425], [2.138, 6.531, 7.648], [2.01, 1.713, 7.617], [8.873, 10.349, 9.105], [1.014, 8.055, 11.422], [0.107, 5.357, 11.253], [8.089, 3.772, 10.94], [3.814, 0.082, 8.496], [1.738, 9.137, 7.573], [0.184, 5.286, 9.654], [8.812, 0.698, 16.988], [5.4, 6.609, 10.946], [3.298, 0.267, 12.296], [6.717, 9.566, 11.298], [0.465, 4.179, 5.908], [3.65, 2.209, 5.631], [8.684, 10.426, 19.659], [7.297, 10.13, 23.568], [2.049, 3.119, 23.585], [7.594, 8.455, 19.374], [2.049, 10.123, 23.573], [4.492, 6.616, 23.634], [2.383, 8.556, 19.555], [5.921, 3.119, 22.094], [9.736, 3.122, 23.631], [7.296, 3.126, 23.561], [0.676, 10.124, 22.101], [9.738, 6.626, 23.625], [3.389, 2.937, 19.55], [4.139, 8.124, 18.276], [6.071, 10.079, 19.952], [5.443, 0.332, 15.935], [3.041, 7.224, 16.63], [7.878, 4.777, 19.464], [2.049, 6.626, 23.584], [4.492, 3.114, 23.629], [0.678, 3.125, 22.11], [4.818, 5.168, 14.731], [0.661, 3.024, 15.737], [10.062, 4.873, 21.816], [1.778, 1.286, 15.92], [2.085, 8.371, 21.622], [0.922, 10.01, 19.874], [1.516, 7.996, 17.82], [3.263, 0.989, 17.376], [7.333, 8.373, 21.617], [2.148, 4.667, 19.542], [10.06, 8.375, 21.81], [1.146, 6.584, 19.958], [2.088, 4.876, 21.628], [8.591, 8.374, 23.198], [3.341, 1.366, 23.207], [7.227, 1.434, 19.499], [5.721, 1.762, 18.093], [7.335, 4.881, 21.612], [4.916, 10.272, 18.014], [4.492, 10.116, 23.632], [9.181, 5.09, 17.925], [9.738, 10.124, 23.624], [8.588, 1.374, 23.196], [7.332, 1.374, 21.61], [8.496, 2.879, 19.044], [6.154, 6.81, 19.993], [10.06, 1.377, 21.812], [4.805, 1.367, 21.81], [4.897, 6.37, 16.375], [4.112, 3.576, 16.985], [4.81, 4.87, 21.819], [3.341, 8.366, 23.207], [6.179, 3.198, 20.072], [3.046, 9.303, 13.623], [8.588, 4.873, 23.199], [10.252, 6.694, 18.357], [5.922, 10.12, 22.099], [0.939, 3.078, 19.956], [6.84, 9.73, 17.702], [6.262, 6.182, 13.618], [2.085, 1.378, 21.622], [4.809, 8.367, 21.816], [5.764, 3.467, 15.054], [7.298, 6.625, 23.578], [8.836, 6.715, 19.819], [0.679, 6.624, 22.107], [5.927, 6.62, 22.104], [3.344, 4.867, 23.212], [2.103, 1.33, 19.363], [3.446, 10.263, 19.583], [7.866, 9.022, 15.065], [3.882, 5.29, 12.989], [1.549, 10.387, 14.653], [3.342, 2.046, 14.927], [1.094, 4.809, 15.89], [9.435, 8.563, 18.068], [10.233, 5.776, 15.422], [7.368, 10.392, 15.901], [9.2, 4.69, 11.774], [3.965, 5.364, 18.973], [9.836, 10.348, 18.262], [5.587, 6.535, 18.204], [8.656, 7.127, 13.884], [4.77, 2.135, 15.931], [7.677, 1.42, 14.549], [1.363, 5.276, 17.717], [4.861, 3.628, 18.604], [6.394, 4.77, 18.095], [3.359, 8.678, 15.527], [7.038, 8.166, 12.094], [7.068, 7.317, 17.751], [8.67, 3.141, 16.398], [2.672, 5.625, 15.331], [9.189, 0.629, 12.557]]}, "structure_after_r2SCAN": {"cell_angstrom": [10.5, 10.5, 29.0], "elements": "Si O O Si O O O O O O O O O O Si O O O O Si O Si O Si O O O Si O O Si O Si Si O O O O O Si O O Si Si Si Si Si O O O O O O Si Si O O O Si Si Si Si O O O O O O Si Si O O O O Hf O O Hf Hf O O Hf O O O O O Hf Hf O O Hf Hf O O Hf O O O O O Hf O O O Hf Hf Hf O O Hf O O O Hf O O O O O O O O Hf O Hf Hf Hf Hf O O O O O O O O Hf Hf Hf Hf O O O O O Ti O O Ti O O Ti Ti Sr Ti O O Ti O O O O Sr O O", "tags": "1001111100110100100000001010110110011001000101000001100100111100111110012212212222211111122211212111212122211212122211221122112121112212122211111111111111111111111111", "positions_angstrom": [[5.376, 5.261, 9.996], [6.033, 1.217, 6.403], [3.886, 8.082, 8.718], [3.126, 4.514, 11.766], [0.98, 1.603, 11.917], [10.382, 6.961, 11.721], [10.048, 0.709, 9.856], [6.671, 4.402, 10.509], [4.447, 2.524, 8.129], [1.002, 2.716, 5.366], [3.154, 3.002, 12.313], [7.791, 2.615, 11.978], [8.086, 0.843, 8.088], [1.59, 7.816, 9.916], [3.244, 1.565, 8.659], [6.092, 9.52, 7.935], [1.534, 4.933, 11.782], [9.304, 9.105, 8.137], [6.905, 5.936, 6.131], [1.547, 9.244, 5.969], [5.449, 5.414, 8.382], [9.769, 4.477, 8.598], [0.288, 3.91, 7.498], [2.596, 6.413, 6.092], [6.628, 0.306, 12.37], [10.462, 9.365, 5.69], [7.96, 9.814, 10.264], [6.982, 0.121, 7.105], [4.727, 8.225, 12.953], [3.902, 4.633, 10.335], [2.14, 1.703, 5.98], [0.784, 1.125, 17.4], [5.788, 7.205, 12.355], [4.805, 9.402, 8.906], [7.857, 9.764, 6.036], [8.901, 3.443, 9.531], [2.107, 7.931, 12.604], [8.753, 5.523, 7.908], [1.642, 5.239, 5.494], [2.587, 1.65, 11.668], [5.622, 3.816, 6.23], [9.032, 7.354, 6.074], [8.516, 5.862, 6.344], [7.832, 1.276, 12.904], [4.952, 2.414, 6.578], [10.407, 0.509, 11.44], [9.152, 8.893, 6.502], [4.192, 6.049, 6.073], [2.104, 0.169, 5.428], [2.278, 7.878, 5.387], [9.487, 4.816, 5.483], [2.718, 1.916, 10.088], [0.421, 9.505, 11.521], [5.515, 5.344, 6.746], [2.284, 7.912, 8.47], [5.373, 9.522, 10.417], [2.138, 6.531, 7.648], [2.01, 1.713, 7.617], [8.898, 10.366, 9.092], [1.064, 8.068, 11.417], [0.098, 5.418, 11.225], [8.1, 3.782, 10.926], [3.814, 0.082, 8.496], [1.738, 9.137, 7.573], [0.176, 5.319, 9.635], [8.595, 0.824, 17.156], [5.484, 6.627, 10.854], [3.315, 0.312, 12.112], [6.74, 9.604, 11.283], [0.465, 4.179, 5.908], [3.65, 2.209, 5.631], [8.811, 10.294, 19.45], [7.46, 10.175, 23.13], [2.212, 3.164, 23.148], [7.79, 8.385, 18.997], [2.212, 10.168, 23.136], [4.655, 6.661, 23.197], [2.512, 8.556, 19.142], [6.084, 3.164, 21.656], [9.899, 3.168, 23.194], [7.459, 3.171, 23.124], [0.839, 10.169, 21.664], [9.901, 6.671, 23.188], [3.572, 2.944, 19.0], [4.262, 8.115, 17.988], [6.176, 10.228, 19.525], [5.591, 0.23, 15.606], [3.253, 7.322, 16.302], [8.092, 4.843, 19.08], [2.212, 6.671, 23.146], [4.655, 3.159, 23.192], [0.841, 3.17, 21.673], [4.924, 5.045, 14.512], [0.913, 3.136, 15.34], [10.224, 4.919, 21.378], [1.941, 1.327, 15.586], [2.248, 8.416, 21.184], [1.02, 10.065, 19.434], [1.66, 8.031, 17.394], [3.328, 1.019, 17.096], [7.496, 8.418, 21.179], [2.405, 4.702, 19.138], [10.223, 8.42, 21.372], [1.351, 6.632, 19.512], [2.251, 4.921, 21.191], [8.754, 8.419, 22.761], [3.504, 1.411, 22.769], [7.466, 1.43, 19.024], [5.934, 1.765, 17.576], [7.498, 4.926, 21.175], [4.998, 10.239, 17.699], [4.655, 10.161, 23.194], [9.453, 5.009, 17.596], [9.901, 10.169, 23.187], [8.751, 1.419, 22.758], [7.495, 1.42, 21.172], [8.735, 2.946, 18.915], [6.362, 6.833, 19.539], [10.223, 1.422, 21.374], [4.968, 1.412, 21.373], [5.11, 6.464, 15.992], [4.481, 3.674, 16.33], [4.973, 4.915, 21.381], [3.504, 8.411, 22.77], [6.29, 3.189, 19.605], [3.147, 9.364, 13.452], [8.751, 4.919, 22.761], [10.435, 6.702, 17.847], [6.086, 10.165, 21.662], [1.158, 3.14, 19.521], [6.828, 9.423, 17.357], [6.379, 6.155, 13.475], [2.248, 1.424, 21.184], [4.972, 8.413, 21.379], [5.912, 3.316, 14.338], [7.461, 6.67, 23.14], [9.087, 6.745, 19.413], [0.842, 6.67, 21.669], [6.09, 6.665, 21.667], [3.507, 4.912, 22.774], [2.234, 1.376, 18.92], [3.542, 10.277, 19.237], [8.178, 9.15, 14.849], [3.986, 5.346, 12.814], [1.573, 10.376, 14.435], [3.581, 1.814, 14.564], [1.283, 4.93, 15.56], [9.6, 8.624, 17.657], [10.461, 6.072, 15.373], [7.473, 10.372, 15.767], [9.196, 4.741, 11.75], [4.234, 5.312, 18.481], [9.999, 10.332, 18.077], [5.893, 6.459, 17.709], [8.732, 7.163, 13.794], [5.099, 2.082, 15.414], [7.837, 1.454, 14.516], [1.602, 5.282, 17.351], [5.092, 3.563, 18.106], [6.646, 4.701, 17.629], [3.58, 8.9, 15.381], [7.1, 8.193, 12.035], [7.491, 7.07, 17.346], [9.061, 3.022, 16.253], [2.845, 5.718, 15.037], [9.215, 0.562, 12.496]]}, "run_times": ["melt and quench of 2 cells with the learned potential PET-MAD, 64 runs (166 atoms): 2,059 to 6,243 s each on 4 vCPUs (AMD EPYC, Intel Xeon).", "r²SCAN relaxation, 128 runs (166 atoms): 95 to 902 s each on 16 vCPUs (AMD EPYC, Intel Xeon).", "HSE06 single point, 4 runs (166 atoms): 474 to 616 s each on 16 vCPUs (AMD EPYC)."]}